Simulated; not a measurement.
{"formula": "PbO2", "space_group": "Pa-3", "property": "band gap", "method": {"name": "HSE06, without phonons or spin–orbit coupling, but for the values that name the coupling", "program": "dft", "known_error": "In our tests HSE06 closed several narrow gaps, of up to 0.3 eV, and an optical one of 0.75 eV. A zero can also be false where the real crystal has a lower symmetry."}, "notes": ["The calculation keeps the crystal's symmetry, so it could miss a gap that needs orbitals or charges to order, or atoms to pair."], "caution": "The crystal's structure or ground state is in some doubt; see the notes after the results.", "structure": {"cell": {"a": 5.367}, "sites": [["Pb", "4a", 0, 0, 0], ["O", "8c", 0.337, 0.337, 0.337]], "relaxed_in": "r²SCAN", "starting_structure": "a calculated one from the Materials Cloud three-dimensional crystals database, as copied in the data set Massive Atomic Diversity"}, "values": {"band_gap_eV": 0.0, "band_gap_with_spin_orbit_eV": 0.0}, "measured": ["Measured on PbO2 (β, P42/mnm): optical gap 1.7 eV."], "ground_state": {"method": "r²SCAN", "program": "dft", "energy_above_hull_meV_per_atom": 35, "band_gap_eV": 0.0, "band_gap_with_spin_orbit_eV": 0.0, "magnetic_order": "none"}, "notes_on_the_results": {"notes": ["The valence and conduction bands overlap, by at least 0.05 eV.", "When HSE06 is made self-consistent with spin–orbit coupling, any gap is still under 0.05 eV.", "The remaining notes are on the crystal's structure and ground state.", "The crystal lies 35 meV per atom above another structure of this formula, a measured one (COD 9014175) in space group P4_2/mnm.", "The ground state's bands, in r²SCAN, touch or overlap only slightly, and that functional can close a real gap."]}, "run_times": {"this_property": ["HSE06 single point with band energies (12 atoms, 5×5×5 k-mesh, bands at 1 k-point): 30 s on 16 vCPUs (AMD EPYC).", "HSE06+SOC single point with band energies (12 atoms, 5×5×5 k-mesh, bands at 1 k-point): 3.5 min on 16 vCPUs (Intel Xeon).", "Together these used 64 vCPU-minutes."]}}